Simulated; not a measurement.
{"property": "adsorption energy", "adsorbate": "RuO4", "adsorbate_name": "ruthenium tetroxide", "adsorbate_formula": "O4Ru", "surface": "bare Al(111)", "series": ["Adsorption of compounds of Ru on bare Al(111), changing the ligands", "Adsorption of RuO4 on the close-packed faces of bare metals, changing the metal"], "definition": "The energy of the slab with one adsorbate, less those of the relaxed clean slab and the free adsorbate, so that a negative one means binding. It has no zero-point, thermal or spin–orbit term.", "method": "Plane-wave PAW DFT, with a dipole correction and Gaussian smearing of 0.2 eV, extrapolated to none. r²SCAN+rVV10 relaxed the slabs at a cutoff of 570 eV with a shifted 2×2 mesh, and their energies are single points with a Γ-centred 3×3 mesh. rev-vdW-DF2 and vdW-DF2 each relaxed the lowest structure and its references again, with no search of its own (so a looser form may be lower in it) and with the slab scaled to its own lattice, at 510 eV (570 for vdW-DF2). The free adsorbate is in a box, at Γ with 0.01 eV of smearing. The DFT code's cutoffs are the middle of a smooth edge, and its single points have its search for lower electronic states. Its runs with the adsorbate are spin-polarised, with a free moment.", "slab": "The slab was cut from the bulk crystal, with 4 atomic layers. The lowest 2 are held at the bulk's places. Its cell has 64 Al, and one adsorbate on one side, which is 0.91 per nm².", "search": "The learned potential PET-MAD with D3 and another learned potential proposed poses from 208 starts and 48 further moves. DFT took a few steps in 7 trials, and went on to relax 2. The search was for the whole molecule, and didn't look for its reactions, whose products may lie much lower. Starts were put in contact, so a barrier may lie between the gas and a structure here.", "known_errors": "Against 16 measured energies of NH₃ and small organic molecules on Cu, Ag, Au and Pt, r²SCAN+rVV10 failed our check. It missed them by 0.22 eV on average (31% of their mean), always binding too strongly, and changes between like cases by 0.22 eV (42%). The other methods' errors in the energies were 11% in rev-vdW-DF2, 34% in vdW-DF2 and 55% in RPBE (4 cases). None of those adsorbates had Ru. Against the RPA on its own structures, on Cu, Ru, Mo and TiN, r²SCAN+rVV10 bound molecules more strongly by 0.42 eV on average (44%, in 38 cases), and atoms and radicals by 0.45 eV (12%, in 17). rev-vdW-DF2 did so by 21% and 13%. In 70 random cases, two searches that were at least as thorough as this one differed by over 0.05 eV in five (by up to 1.2 eV, or about 50%), and in a sixth only one of them found a minimum with the molecule whole. So a lower structure is missed in a few per cent or more. In 25 cases, 1.3 to 2 times the area moved the energy by 0.02 eV on average (1%), and 0.19 at most. On ten metallic faces two more held layers moved CO's and O's energies by 0.06 eV on average (2%), and by 0.13 at most.", "doubts": ["Some of these results are doubtful; see the notes after them."], "adsorption_energy_eV": {"r²SCAN+rVV10": -5.31, "rev-vdW-DF2": -4.95, "vdW-DF2": -5.39}, "agreement": "The 3 functionals agree on the sign. They span 0.44 eV, or 8% of r²SCAN+rVV10's value.", "lower_product_from_another_start": {"about": "So in r²SCAN+rVV10 the whole adsorbate is at best metastable. The barrier to this wasn't calculated and may be high, and other products may lie lower.", "spin": "Unlike the main structure, this one was calculated without spin, and wasn't tested for a magnetic state.", "binding": "It is split into O3Ru (bonded to the surface's Al) and O (bonded to the surface's Al). Within the adsorbate 1 Ru–O bond opened.", "energy_from_the_same_zero_eV": {"r²SCAN+rVV10": -8.47, "rev-vdW-DF2": -7.92, "vdW-DF2": null}, "why_null": {"vdW-DF2": "It didn't keep this form in that functional. It is split into Ru (bonded to the surface's Al) and 4 × O (bonded to the surface's Al). Within the adsorbate 4 Ru–O bonds opened. Within the slab 33 Al–Al bonds opened."}}, "log10_of_the_desorption_rate_per_s": {"about": "Only an estimate, which takes the binding energy for the barrier. Its prefactor of 1e16 per second is assumed, and could be off by two or three powers of ten. Each 0.1 eV of error in the energy is about another, and r²SCAN+rVV10 mostly binds too strongly, so the true rate is probably higher, and may lie outside the range. A reaction may come first.", "150 °C": {"r²SCAN+rVV10": -47, "range_over_the_functionals": [-48, -43]}, "300 °C": {"r²SCAN+rVV10": -31, "range_over_the_functionals": [-31, -28]}}, "in_r²SCAN+rVV10": {"geometry": {"about": "A bond here is a distance within 0.4 Å of the sum of two covalent radii, or 0.3 Å with H.", "binding": "3 of its O are each bonded to 1 Al of the surface.", "bonds_to_the_surface": {"adsorbate O (which had bonds to 1 Ru) to surface Al": {"ang": [1.74, 1.74, 1.76], "bond_index_ICOBI": [0.69, 0.69, 0.67]}}, "height_of_its_lowest_O_over_the_outermost_Al_ang": 1.92, "its_most_changed_bonds_free_and_adsorbed_ang": {"Ru–O": [[1.682, 1.874], [1.682, 1.873], [1.682, 1.858], [1.682, 1.66]]}, "largest_move_in_the_slab_but_for_H_ang": {"Al": 0.24}, "shortest_distance_to_its_periodic_images_ang": 8.55}, "parts_of_the_energy_eV": {"straining_the_slab": 0.26, "straining_the_adsorbate": 2.98, "joining_the_two_in_those_shapes": -8.55}, "rVV10's_term_within_the_whole_eV": -0.25, "bader_charges_e": {"warning": "Some basins in these runs were ill defined or lay off the nuclei, so these charges are less sure than usual.", "net_on_the_adsorbate's_atoms": -2.49, "at_its_closest_bonds_before_and_after": {"adsorbate O (which had bonds to 1 Ru)": [-0.61, -1.26], "surface Al": [0.01, 0.93]}}, "dipole_of_the_free_adsorbate_debye": 0.0, "work_function_clean_and_covered_eV": [4.17, 5.02], "moments_muB": {"free_adsorbate": 0.0, "clean_slab": 0.0, "slab_with_the_adsorbate": 0.85, "of_which_on_the_adsorbate_by_hirshfeld": 0.84}, "vibrations": {"about": "Harmonic and unscaled. The slab is fixed but for atoms bonded to the adsorbate (unless 6.5 or more times as heavy as their partner), so some modes are partly the slab's. The zero-point change is with all of it fixed. The adsorbed list has only modes with over 12% of their kinetic energy on the adsorbate. Modes against the surface are rough, and those under 100 cm⁻¹ aren't listed.", "free_per_cm": [987, 986, 986, 966, 363, 363, 363, 336, 336], "adsorbed_per_cm": [982, 744, 734, 707, 549, 523, 517, 281, 236, 229, 226, 222, 211, 199, 178, 164, 107], "change_of_zero_point_energy_on_adsorption_eV": -0.02}, "structure": {"about": "In Å, from the slab's nearest atom, with z along the outward normal.", "cell_ang": [[11.281, 0.0, 0.0], [-5.641, 9.77, 0.0], [0.0, 0.0, 24.0]], "adsorbate": ["Ru 1.54 0.84 2.76", "O 1.52 2.41 1.74", "O 0.19 0.04 1.73", "O 2.92 0.06 1.78", "O 1.40 0.91 4.41"], "nearest_atoms_of_the_slab": ["Al 0.00 0.00 0.00", "Al 1.50 2.60 0.00", "Al 3.03 -0.01 0.03", "Al 1.52 -2.44 -0.25", "Al 4.38 2.50 -0.25", "Al -1.36 2.52 -0.24", "Al -1.33 -2.42 -0.24", "Al 5.78 0.04 -0.25", "Al 2.93 4.96 -0.24", "Al 4.36 -2.43 -0.25", "Al 0.09 4.96 -0.24", "Al -2.75 0.04 -0.24"]}}, "as_the_other_functionals_relaxed_it": {"rev-vdW-DF2": {"lattice_longer_by_percent": 1.3, "bond_from_its_O_to_Al_ang": 1.75}, "vdW-DF2": {"lattice_longer_by_percent": 2.6, "binding": "3 of its O are each bonded to 1 Al of the surface. Within the slab 3 Al–Al bonds opened.", "bond_from_its_O_to_Al_ang": 1.73}}, "orbital_levels_from_the_vacuum_eV": {"about": "An empty level within 1.2 eV of the vacuum is left out.", "r²SCAN+rVV10": {"free_adsorbate": {"highest_filled": -9.23, "lowest_empty": -5.73}}}, "notes_on_the_results": {"doubts": ["In vdW-DF2 the adsorbate moved the slab otherwise than in r²SCAN+rVV10, by up to 1.0 Å."]}, "runs_below": "They are those on the slab with its adsorbate, and any that ran out of memory. The references' had like inputs, and are left out with their warnings. The first steps were stopped after six on purpose, which the DFT code can call a failure.", "run_times": ["relaxations with a learned potential, and not DFT (69 atoms): 12 s on one shared H100.", "search for poses with the learned potential PET-MAD-S 1.6.0 and D3 (69 atoms): 681 s on 16 vCPUs (AMD EPYC).", "r²SCAN+rVV10 first steps from several poses in the DFT code, 3 runs (69 atoms): 103 to 397 s each on 8 vCPUs (Intel Xeon).", "r²SCAN+rVV10 relaxation, 3 runs (69 atoms): 43 to 246 s each on 8 vCPUs (AMD EPYC, Intel Xeon).", "r²SCAN+rVV10 forces at displaced structures, for vibrations, in the DFT code, 2 runs (69 atoms): 2,901 to 3,187 s each on 8 vCPUs (AMD EPYC, Intel Xeon).", "r²SCAN+rVV10 single point, 3 runs (69 atoms): 264 to 3,212 s each on 8 vCPUs (Intel Xeon).", "rev-vdW-DF2 relaxation, 2 runs (69 atoms): 97 to 196 s each on 8 vCPUs (AMD EPYC, Intel Xeon).", "rev-vdW-DF2 single point, 2 runs (69 atoms): 35 to 102 s each on 8 vCPUs (AMD EPYC, Intel Xeon).", "vdW-DF2 relaxation, 2 runs (69 atoms): 445 to 827 s each on 8 vCPUs (Intel Xeon).", "vdW-DF2 single point, 2 runs (69 atoms): 64 to 386 s each on 8 vCPUs (AMD EPYC, Intel Xeon)."]}